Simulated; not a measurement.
{"formula": "SbF3", "space_group": "Ama2", "property": "relaxed structure and ground state", "method": {"name": "revPBE+D3", "program": "dft", "in_general": "The crystal is relaxed with density functional theory in a plane-wave PAW code, using revPBE+D3, with spin. That is revPBE, a GGA functional, with the D3(BJ) correction for dispersion forces. DFT starts from a learned potential's guess (PET-MAD or PET-OMat) where that lies near the starting structure, and from the starting structure too where the guess goes far. A few collinear magnetic orders are tried wherever a moment survives, and the relaxation keeps the starting symmetry unless such an order lowers it. All this is at 0 K, for perfectly ordered crystals, without zero-point energy, spin–orbit coupling or a Hubbard U."}, "structure": {"cell": {"a": 7.241, "b": 7.528, "c": 5.001}, "sites": [["Sb", "4b", 0.25, 0.2172, 0], ["F", "4b", 0.25, 0.461, 0.1576], ["F", "8c", 0.066, 0.3062, 0.7341]], "relaxed_in": "revPBE+D3", "starting_structure": "a measured one from the Crystallography Open Database", "before_relaxation": {"space_group": "Ama2", "cell": {"a": 7.26, "b": 7.46, "c": 4.95}, "sites": [["Sb", "4b", 0.25, 0.2138, 0], ["F", "4b", 0.25, 0.4474, 0.153], ["F", "8c", 0.0685, 0.294, 0.7398]]}}, "values": {"volume_Å3_per_atom": 17.04, "density_g_per_cm3": 4.36, "formation_energy_eV_per_atom": -2.228, "band_gap_eV": 4.62, "least_direct_gap_eV": 4.89, "magnetic_order": "none"}, "measured": ["Measured at an unlisted temperature: a = 7.260 Å, b = 7.460 Å and c = 4.950 Å (Journal of the Chemical Society A: Inorganic, Physical, Theoretical, page 2751, 1970; COD 1527327). The relaxed volume is 1.7% larger. In the measured cell, the relaxed fractional coordinates put every atom within 0.11 Å of its measured place. One Sb atom's 3 nearest F in the measured crystal lie at a mean of 1.92 Å, and in the relaxed one the same atoms lie at a mean of 2.00 Å. Either the calculation or the measurement may be at fault, since published coordinates are often much less sure than the cell."], "notes_on_the_results": {"notes": ["Relaxed SbF₃: space group Ama2, 8 atoms in the primitive cell, 17.04 Å³ per atom, 4.36 g/cm³", "Neighbours: Sb has 6 F (3 at 2.00 and 3 at 2.58 Å) [SbF₃ trigonal pyramid]. F1 has 2 Sb at 2.00 and 2.58 Å (162° apart). F2 has 2 Sb at 2.00 and 2.58 Å (151° apart).", "The strongest bonds, judged by their lengths, form separate SbF₃ groups, and the shortest contact between those is Sb–F at 2.58 Å.", "Formation energy: −2.228 eV per atom, from rhombohedral Sb (space group R-3m) and F₂ molecules.", "Magnetism: no moments survive from a start with parallel spins.", "Band gap (revPBE+D3): 4.62 eV, indirect, from the zone-boundary point k = (0, 1, 0) to Γ. The least direct gap is 4.89 eV, at a point near k = (0.22, 0.83, 0). Here k is in the reciprocal axes of the conventional cell."]}, "run_times": {"this_calculation": ["revPBE+D3 single point (8 atoms, 96 k-points, spin-polarised): 10 s on 4 vCPUs (AMD EPYC).", "revPBE+D3 relaxation, 2 runs (8 atoms): 14 s (288 k-points, 2 steps) and 16 s (96 k-points, 10 steps) on 4 vCPUs (AMD EPYC).", "revPBE+D3 single point with band energies, 3 runs (8 atoms, 60 k-points): from 7 s (bands at 15 k-points) to 13 s (bands at 98 k-points) on 4 vCPUs (AMD EPYC), summing to 28 s.", "s-dftd3, D3 dispersion energies at several volumes (8 atoms): 1 s on 4 vCPUs (AMD EPYC).", "Together these used 4.6 vCPU-minutes."]}}